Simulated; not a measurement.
{"formula": "BiTaO4", "space_group": "Pnna", "property": "point defect", "of": {"defect": "interstitial O"}, "method": {"name": "r²SCAN supercell at one k-point, searched from several starting structures in PBEsol, corrected for its size, and set against HSE06's band edges", "program": "VASP 6.6.1, with our DFT code for the band edges and the permittivity, and pydefect 0.10.1 for the correction", "known_error": "This sort of defect wasn't checked systematically, but donors' levels deeper than 0.1 eV were 0.4 eV from measured ones on average, and anion vacancies' 0.6 eV; formation energies were 0.5 eV off for Schottky and Frenkel pairs, nearly all in halides, and a like calculation of neutral oxygen vacancies was 0.8 eV off."}, "notes": ["Charges from +2 to −2 were calculated, in a supercell of 96 atoms whose images lie 11.3 Å apart. There, at one mean-value k-point, away from Γ, VASP relaxed 17 defect structures with PBEsol, and then, with r²SCAN, the best at each charge that the defect held. A relaxation stops, often at its first step in the second functional, once it is predicted to gain under 4 meV more in the first or 8 meV in the second, and that gain is counted. One that runs out of steps may have up to 50 meV left. The size correction (after Kumagai and Oba) uses a static permittivity of 30 to 112 by axis.", "Each charge's spin was chosen at a k-point that splits degenerate levels, and in PBEsol unless another came close there, so a higher one may be the true one. Only its likeliest places were calculated, so a lower one may have been missed. Only the nearest neighbours are listed, so longer bonds may be left out. In such a compound of Bi and Ta, HSE06's gap may be too wide as well as too narrow, and the levels' depths err with it. The edges' error also passes into the formation energies of charged states, and of those with a shallow or localised carrier.", "The remaining notes are on the crystal's structure and ground state.", "With spin–orbit coupling a gap in r²SCAN is usually too narrow, so it needn't be nearer the real one than the gap without."], "structure": {"cell": {"a": 5.66, "b": 11.801, "c": 4.985}, "sites": [["Bi", "4c", 0.25, 0, 0.2209], ["Ta", "4d", 0.6361, 0.25, 0.25], ["O", "8e", 0.0849, 0.0977, 0.9123], ["O", "8e", 0.1435, 0.6959, 0.0058]], "relaxed_in": "r²SCAN", "starting_structure": "a measured one from the Crystallography Open Database"}, "values": {"host_band_gap_eV": 4.45, "stable_charges": [2, 1, 0, -2], "transition_levels": [{"charges": "+2/+1", "above_valence_band_eV": 0.92, "below_conduction_band_eV": 3.53}, {"charges": "+1/0", "above_valence_band_eV": 1.2, "below_conduction_band_eV": 3.25}, {"charges": "0/-2", "above_valence_band_eV": 2.17, "below_conduction_band_eV": 2.28}], "formation_energy_with_fermi_level_at_valence_band_top_eV": {"+2": 0.33, "+1": 1.25, "0": 2.45, "-1": 4.96, "-2": 6.8}, "formation_energy_with_fermi_level_in_mid_gap_eV": 2.34, "growth_for_these_energies": {"favours_the_defect": "most", "chemical_potentials_from_elements_at_0_K_eV": {"O": -1.1}, "in_equilibrium_with": ["O₂ gas at 1000 K and 1 bar"]}, "opposite_growth": {"chemical_potentials_from_elements_at_0_K_eV": {"O": -2.47}, "in_equilibrium_with": ["elemental Bi", "solid BiTa₇O₁₉ from the Materials Project"], "adds_to_formation_energy_eV": 1.37}, "unpaired_electrons": {"+2": 0, "+1": 1, "0": 0, "-2": 0}, "capture_of_a_carrier": {"charge_before": -1, "captures": "hole", "zero_phonon_line_eV": 2.51, "relaxation_energy_eV": 1.92, "mean_phonon_energy_meV": null, "huang_rhys_factor": null, "classical_barrier_to_nonradiative_capture_eV": null, "emission_peak_if_radiative_eV": null, "emission_width_at_300_K_eV": null}}, "ground_state": {"method": "r²SCAN", "program": "our DFT code", "energy_above_hull_meV_per_atom": 0, "magnetic_order": "none"}, "notes_on_the_results": {"notes": ["Aligned by the mean electrostatic potential, HSE06's valence-band top lies 0.67 eV below r²SCAN's, and its conduction-band bottom 0.28 eV above r²SCAN's, whose gap is 3.50 eV with the supercell's settings. These values leave out spin–orbit coupling, which narrows the ground state's gap by 0.27 eV. Unless it is said below, a deep level stays put while those edges move, so its depth changes by that edge's shift.", "The level (0/−2) takes more than one electron at once (negative U), and there the charge −1 lies 0.34 eV higher.", "At a charge of −2, it has 1 Ta at 2.12 Å, 2 Bi at 2.17 to 2.24 Å and 3 O at 2.36 to 2.47 Å, and one O atom has moved 0.8 Å away from it. At a charge of 0, it has 1 O at 1.48 Å. At a charge of +1, with one unpaired electron and 71% of the atoms' spin on two O, it has 1 O at 1.38 Å. At a charge of +2, it has 1 O at 1.40 Å.", "From its element at 0 K, whatever else that would form, it costs 1.10 eV less.", "At a charge of −1 the defect can capture a hole from the valence-band top, which frees 2.51 eV. The atoms then rearrange, by 14.9 amu^½ Å in mass-weighted distance, and give 1.92 eV to phonons, so the emission peaks at 0.59 eV. Of that relaxation, 0.26 eV is the correction for the cell's size, mostly for the ions' polarisation beyond it. The motion and its forces are only those within the cell. An atom moves by 1.5 Å or more, so that distance is too long if a like site lies nearer. By the forces that set off that motion, the phonons' mean energy is 25 meV, and so the Huang–Rhys factor is 78. That makes the band 0.51 eV wide at half its height in the cold, and 0.77 eV at 300 K. The two states' parabolas cross 0.04 eV up, which is the classical barrier to capture without light. Any error in HSE06's gap passes into these energies. This capture is at the level (0/−1), 2.51 eV above the valence-band top and 1.94 eV below the conduction-band bottom. That isn't among the levels above, since the state at a charge of −1 misses being stable by 0.34 eV where it comes nearest. In that state, with one unpaired electron and 77% of the atoms' spin on two O, it has 2 O at 2.09 to 2.43 Å, 1 Ta at 2.12 Å and 2 Bi at 2.39 to 2.48 Å, and one O atom has moved 0.7 Å away from it. One pair of parabolas doesn't describe so long a move, so the phonons' energy, the Huang–Rhys factor and the barrier can't be trusted. By these energies so much of what the capture frees goes to phonons that it would hardly give light, so its peak and width are only for information. The hole is taken from its band's edge, though by this method it first traps itself in this crystal, by 0.42 eV, which would lower the zero-phonon line by as much. In our tests in GaN, this method's emission peaks were 0.15 to 0.9 eV too low.", "O₂ is taken as no richer than at 1000 K and 1 bar, and all else is at 0 K. With the Fermi level less than 1.05 eV below the conduction-band bottom its energy is below zero, so it would form until it had pushed the Fermi level back.", "The remaining notes are on the crystal's structure and ground state.", "Without spin–orbit coupling, a wide gap in r²SCAN of an oxide of Bi is typically within about 10% of the measured edge of absorption."]}, "run_times": {"this_property": ["Our DFT code, r²SCAN single point (24 atoms, 24 k-points): 12 s on 4 vCPUs (AMD EPYC).", "Our DFT code, HSE06 single point with band energies (24 atoms, 18 k-points, bands at 3 k-points): 68 s on 16 vCPUs (AMD EPYC).", "Our DFT code, r²SCAN single point with band energies (24 atoms, 64 k-points, bands at 4 k-points): 22 s on 4 vCPUs (AMD EPYC).", "Our DFT code, r²SCAN DFPT Γ-point phonons, permittivity and Born charges with their ground state (24 atoms, 24 k-points, further k-points of its own for the field's response): 68 s on 16 vCPUs (AMD EPYC).", "Our DFT code, r²SCAN DFPT Γ-point phonons with their ground state (24 atoms, 120 k-points): 2.3 min on 16 vCPUs (AMD EPYC).", "pydefect, finite-size charge corrections, 17 runs: 2 to 5 s each on 4 vCPUs, summing to 45 s.", "Its runs, timed or not, include those on the perfect crystal, and any on an element, but not those behind its hull of competing phases."]}}